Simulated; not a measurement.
{"formula": "C9H7ClN2", "space_group": "P-1", "property": "electric field gradients and quadrupole couplings", "method": {"name": "r²SCAN+rVV10", "program": "dft", "known_error": "In our tests on 74 crystals, 83 quadrupole couplings of various elements lay typically 10% from the measured ones, and within 25% four times in five, though small ones can be far off."}, "notes": ["The gradients are for atoms at rest. Vzz is the tensor's principal value of largest size. A coupling is the size of eQVzz/h, for the isotope's tabulated quadrupole moment Q (Stone, IAEA, INDC(NDS)-0833, 2021). A site's number counts its element's sites in the structure's order.", "Our tests had no ²H, and no ¹⁴N in a molecule. Where water or a CH₃, NH₃ or NH₄ group turns, a measured coupling is an average, and can be far smaller.", "The remaining notes are on the crystal's structure and ground state.", "In a crystal of molecules, the gap in r²SCAN+rVV10 was typically 35 to 45% narrower than by G₀W₀ in our tests."], "caution": "Some of these results are doubtful; see the notes after them.", "structure": {"cell": {"a": 6.799, "b": 7.176, "c": 9.3, "alpha": 69.71, "beta": 72.29, "gamma": 64.98}, "sites": [["C", "2i", 0.0316, 0.2299, 0.1022], ["C", "2i", 0.058, 0.2579, 0.8055], ["C", "2i", 0.0813, 0.2721, 0.6468], ["C", "2i", 0.1591, 0.7423, 0.9501], ["C", "2i", 0.2422, 0.2348, 0.8612], ["C", "2i", 0.2797, 0.2657, 0.5479], ["C", "2i", 0.3762, 0.7236, 0.844], ["C", "2i", 0.4447, 0.2267, 0.7585], ["C", "2i", 0.4616, 0.2428, 0.6038], ["H", "2i", 0.0607, 0.7091, 0.3943], ["H", "2i", 0.2964, 0.2784, 0.4256], ["H", "2i", 0.3581, 0.8527, 0.7377], ["H", "2i", 0.3836, 0.7629, 0.4768], ["H", "2i", 0.4452, 0.5746, 0.8085], ["H", "2i", 0.4175, 0.7922, 0.1953], ["H", "2i", 0.4911, 0.7264, 0.9025], ["N", "2i", 0.1398, 0.7309, 0.0977], ["N", "2i", 0.2221, 0.2201, 0.0145], ["Cl", "2i", 0.009, 0.2051, 0.2999]], "relaxed_in": "r²SCAN+rVV10", "starting_structure": "a measured one from the Crystallography Open Database"}, "values": {"sites": {"C1": {"Vzz_1e21_V_per_m2": -2.9, "asymmetry": 0.54}, "C2": {"Vzz_1e21_V_per_m2": 2.38, "asymmetry": 0.93}, "C3": {"Vzz_1e21_V_per_m2": 2.77, "asymmetry": 0.32}, "C4": {"Vzz_1e21_V_per_m2": 2.9, "asymmetry": 0.53}, "C5": {"Vzz_1e21_V_per_m2": -2.45, "asymmetry": 0.75}, "C6": {"Vzz_1e21_V_per_m2": 3.22, "asymmetry": 0.1}, "C7": {"Vzz_1e21_V_per_m2": 1.1, "asymmetry": 0.8}, "C8": {"Vzz_1e21_V_per_m2": 3.08, "asymmetry": 0.27}, "C9": {"Vzz_1e21_V_per_m2": 3.17, "asymmetry": 0.13}, "H1": {"Vzz_1e21_V_per_m2": 2.89, "asymmetry": 0.06, "isotope": "2H", "quadrupole_coupling_size_MHz": 0.2, "highest_NQR_line_MHz": 0.153}, "H2": {"Vzz_1e21_V_per_m2": 2.86, "asymmetry": 0.06, "isotope": "2H", "quadrupole_coupling_size_MHz": 0.198, "highest_NQR_line_MHz": 0.151}, "H3": {"Vzz_1e21_V_per_m2": 2.77, "asymmetry": 0.04, "isotope": "2H", "quadrupole_coupling_size_MHz": 0.191, "highest_NQR_line_MHz": 0.145}, "H4": {"Vzz_1e21_V_per_m2": 2.86, "asymmetry": 0.06, "isotope": "2H", "quadrupole_coupling_size_MHz": 0.198, "highest_NQR_line_MHz": 0.151}, "H5": {"Vzz_1e21_V_per_m2": 2.75, "asymmetry": 0.04, "isotope": "2H", "quadrupole_coupling_size_MHz": 0.19, "highest_NQR_line_MHz": 0.144}, "H6": {"Vzz_1e21_V_per_m2": 2.74, "asymmetry": 0.06, "isotope": "2H", "quadrupole_coupling_size_MHz": 0.189, "highest_NQR_line_MHz": 0.145}, "H7": {"Vzz_1e21_V_per_m2": 2.7, "asymmetry": 0.03, "isotope": "2H", "quadrupole_coupling_size_MHz": 0.187, "highest_NQR_line_MHz": 0.142}, "N1": {"Vzz_1e21_V_per_m2": -9.74, "asymmetry": 0.35, "isotope": "14N", "quadrupole_coupling_size_MHz": 4.81, "highest_NQR_line_MHz": 4.03}, "N2": {"Vzz_1e21_V_per_m2": -9.84, "asymmetry": 0.3, "isotope": "14N", "quadrupole_coupling_size_MHz": 4.86, "highest_NQR_line_MHz": 4.01}, "Cl": {"Vzz_1e21_V_per_m2": 33.6, "asymmetry": 0.2, "Vzz_axis": "towards a neighbouring C", "isotope": "35Cl", "quadrupole_coupling_size_MHz": 66.4, "highest_NQR_line_MHz": 33.4}}}, "ground_state": {"method": "r²SCAN+rVV10", "program": "dft", "energy_above_hull_meV_per_atom": 274, "magnetic_order": "none"}, "notes_on_the_results": {"notes": ["By Löwdin's projections, Cl's p orbital along the axis of Vzz holds 1.29 electrons, and the two across it 1.93 each on average. These counts move charge from anions to cations, so they compare only between sites with like neighbours, and to about 0.03 electron. In our tests such counts followed large changes of a gradient, but not always those of about 10%.", "Where the asymmetry is near 1, Vzz's sign and axis say little.", "The remaining notes are on the crystal's structure and ground state.", "Its volume ends 6% smaller than in the measured structure from which it began. The calculation leaves out thermal and zero-point expansion."]}, "run_times": {"this_property": ["r²SCAN+rVV10 single point with electric field gradients (38 atoms, 120 k-points): 16 s on 16 vCPUs (AMD EPYC).", "r²SCAN+rVV10 single point (38 atoms, 120 k-points): 23 s on 16 vCPUs (AMD EPYC).", "Together these used 10 vCPU-minutes."]}}